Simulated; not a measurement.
{"formula": "Rb2InSb2", "space_group": "C2/m", "property": "optical response and colour of a metal", "method": {"name": "r²SCAN+rVV10", "program": "dft", "known_error": "In our tests on 21 metals, its reflectance near 633 nm missed the measured one by 4 percentage points in the median, but by 19 to 28 in copper, TiN and AuAl₂, and in an earlier test by 38 in VN."}, "notes": ["The spectrum is that of independent particles, without local fields or spin–orbit coupling. The free electrons' damping isn't calculated, but taken as 0.1 eV. The transitions between bands are smeared by 0.1 eV, and their lifetimes, which would smooth peaks and dips, are left out.", "A reflectance is a flat surface's at normal incidence, and the colour is that of its mirror reflection in daylight. They and ε are means over polarisations. The film is free-standing and has that mean ε, and the sunlight is AM1.5G. The sphere is far smaller than the wavelength, and a value for a range is a mean over photon energy."], "values": {"unscreened_plasma_energy_of_free_electrons_eV": null, "polarisation_of_plasmon_and_onset": "none, as they are those of the mean ε", "lowest_plasmon_eV": null, "interband_onset_eV": null, "reflectance_percent": {"450 nm": 39, "550 nm": 34, "633 nm": 34, "650 nm": 34}, "permittivity_at_633_nm": {"ε1": 10, "ε2": 8.2}, "interband_ε2": {"0.5 eV": 3.0, "0.75 eV": 3.3, "1 eV": 3.3, "1.25 eV": 3.6, "1.5 eV": 4.9, "2 eV": 8.3, "3 eV": 9.3, "5 eV": 5.5}, "colour_CIELAB": {"L*": 65, "a*": 1, "b*": -5, "C*": 5}, "sunlight_absorbed_by_an_opaque_piece_percent": 67, "daylight_through_a_10_nm_film_percent": 41, "width_of_hyperbolic_range_eV": 0.17, "absorption_of_a_small_sphere_in_water_um2_per_um3": {"400 to 700 nm": 11, "700 to 1350 nm": 3.1}, "mean_interband_ε2_from_800_to_2500_nm": 3.6}, "structure": {"cell": {"a": 14.138, "b": 5.036, "c": 11.996, "beta": 119.12}, "sites": [["Rb", "4i", 0.0096, 0, 0.1632], ["Rb", "4i", 0.18, 0, 0.5921], ["In", "4i", 0.3024, 0, 0.1472], ["Sb", "4i", 0.3282, 0, 0.9208], ["Sb", "4i", 0.49, 0, 0.6153]], "relaxed_in": "r²SCAN+rVV10", "starting_structure": "a calculated one from the Alexandria database"}, "ground_state": {"method": "r²SCAN+rVV10", "program": "dft", "energy_above_hull_meV_per_atom": 45, "magnetic_order": "none"}, "notes_on_the_results": {"notes": ["In this method it is a semimetal, whose few free carriers depend on how the Fermi level is smeared. Their plasma energy comes out about 0.9 eV (1.5 along b, 0.5 along c and 0.4 perpendicular to the bc plane), which is too rough to count as a value, and the plasmon gets none either.", "Up to 8 eV, the mean ε₂ of the transitions between bands has local peaks of 11 at 2.7 eV and 11 at 4.1 eV. It is already over 1 at 0.3 eV, the lowest energy that is looked at, so no onset is given.", "At 633 nm, by axis, ε is 7.9 + 4.3i at 9° from a, 8.6 + 7.1i along b and 15 + 13i nearly perpendicular to the ab plane. Depending on the polarisation, the reflectance runs from 26 to 43%, a contrast of 17 points.", "The absorption of a small sphere of it in water has no strong, clear peak between 0.5 and 5 eV, but rises to 94 μm² per μm³ by 5 eV. The sphere's plasmon needs ε₁ near −3.5 and a small ε₂.", "From 0.3 eV, the lowest energy that is looked at, to 0.47 eV the crystal is hyperbolic: ε₁ is negative for one polarisation and positive for another, and in both larger in size than ε₂. The loss matters least at 0.36 eV, where ε is −18 + 9.4i along b and 12 + 2.9i at 55° from a. Its upper end is set by the negative ε₁, and just beyond it ε is −4.5 + 5.0i along b."]}, "run_times": {"this_property": ["r²SCAN+rVV10 single point with independent-particle optics (10 atoms, 180 k-points, 161 bands, k·p interpolation between the k-points): 31 s on 16 vCPUs (AMD EPYC)."]}}